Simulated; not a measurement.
{"formula": "CaSi7N10", "space_group": "Pc", "property": "Seebeck coefficient against doping and temperature", "of": {"carriers": "electrons"}, "method": {"name": "Boltzmann equation at a constant relaxation time, on HSE06's bands with spin–orbit coupling, as our own script fitted them to its levels and r²SCAN's", "program": "The DFT code and BoltzTraP2 26.3.1", "known_error": "In our only tests with gaps over 1 eV in r²SCAN, on three oxides and TiCoSb, whose gaps reach 2.2 eV, it fell short of all 14 measured coefficients, typically by a third."}, "notes": ["BoltzTraP2 interpolated the bands from 175 k-points that symmetry leaves distinct, and misses further points near the edges by about 3 meV.", "Each mass is that of one parabolic band with as many electrons and the same conductivity or Seebeck coefficient.", "The values without an axis are for grains of all orientations side by side. In so low a symmetry the axes are the conductivity's principal ones, which are found anew at each doping and temperature.", "While one sign of carrier conducts, the coefficient depends on how the relaxation time changes with energy, and not on its length. The second set of values has scattering in proportion to the density of states, which in doped crystals missed measurements by more, nearly always falling short, and sometimes had the wrong sign.", "The highest power factor is sought among the dopings of 10¹⁷ to 10²¹ per cm³ that give the coefficient the carriers' own sign, and leave the Fermi level within 0.5 eV of the gap.", "Doping only moves the Fermi level in the static crystal's bands, which is crude at 10²¹ per cm³. Phonon drag and polarons are left out, and whether the crystal can be so doped or so heated isn't calculated.", "The remaining notes are on the crystal's structure and ground state.", "The gap in r²SCAN is typically 20 to 30% too narrow, by our tests."], "structure": {"cell": {"a": 6.811, "b": 6.754, "c": 9.602, "beta": 105.55}, "sites": [["Ca", "2a", -0.0026, 0.0087, -0.0032], ["Si", "2a", 0.0594, 0.3735, 0.3113], ["Si", "2a", 0.246, 0.369, 0.63], ["Si", "2a", 0.3701, 0.0238, 0.2949], ["Si", "2a", 0.4254, 0.371, 0.9337], ["Si", "2a", 0.5564, 0.0251, 0.6047], ["Si", "2a", 0.6133, 0.3791, 0.238], ["Si", "2a", 0.7995, 0.3963, 0.5471], ["N", "2a", 0.0244, 0.3765, 0.4896], ["N", "2a", 0.1563, 0.1502, 0.288], ["N", "2a", 0.2079, 0.4214, 0.7975], ["N", "2a", 0.3408, 0.1339, 0.6449], ["N", "2a", 0.413, 0.4613, 0.098], ["N", "2a", 0.4565, 0.1182, 0.95], ["N", "2a", 0.5868, 0.1298, 0.2555], ["N", "2a", 0.6231, 0.4979, 0.397], ["N", "2a", 0.7522, 0.1641, 0.5928], ["N", "2a", 0.8312, 0.4229, 0.1831]], "relaxed_in": "r²SCAN", "starting_structure": "a calculated one from the Materials Project"}, "values": {"net_doping_per_cm3": [1e+18, 1e+19, 1e+20, 1e+21], "seebeck_coefficient_microvolt_per_K": {"300 K": [-415, -224, -77, -13], "600 K": [-507, -311, -134, -29], "900 K": [-560, -363, -177, -47]}, "seebeck_coefficient_with_scattering_by_density_of_states_microvolt_per_K": {"300 K": [-362, -175, -47, 11], "600 K": [-452, -258, -88, 21], "900 K": [-502, -306, -121, 19]}, "seebeck_coefficient_by_axis_microvolt_per_K": {"best conducting": {"300 K": [-415, -224, -78, -18], "600 K": [-509, -313, -136, -32], "900 K": [-562, -365, -179, -50]}, "second": {"300 K": [-415, -224, -78, -23], "600 K": [-508, -313, -136, -42], "900 K": [-564, -367, -181, -60]}, "third": {"300 K": [-413, -222, -74, 14], "600 K": [-504, -308, -130, 0], "900 K": [-553, -356, -168, -20]}}, "conductivity_over_relaxation_time_1e18_per_ohm_m_s": {"300 K": [0.05, 0.49, 4.6, 24], "600 K": [0.046, 0.46, 4.3, 23], "900 K": [0.042, 0.42, 3.9, 22]}, "conductivity_over_relaxation_time_by_axis_1e18_per_ohm_m_s": {"best conducting": {"300 K": [0.055, 0.55, 5.1, 30], "600 K": [0.052, 0.51, 4.9, 28], "900 K": [0.048, 0.47, 4.5, 26]}, "second": {"300 K": [0.051, 0.5, 4.7, 29], "600 K": [0.047, 0.47, 4.4, 28], "900 K": [0.044, 0.43, 4.1, 25]}, "third": {"300 K": [0.044, 0.43, 3.9, 15], "600 K": [0.04, 0.39, 3.6, 15], "900 K": [0.035, 0.35, 3.2, 14]}}, "fermi_level_above_the_conduction_band_bottom_eV": {"300 K": [-0.06, 0.01, 0.13, 0.49], "600 K": [-0.18, -0.05, 0.11, 0.47], "900 K": [-0.32, -0.13, 0.08, 0.45]}, "conductivity_mass_in_electron_masses": {"300 K": [0.57, 0.57, 0.62, 1.2], "600 K": [0.61, 0.61, 0.65, 1.2], "900 K": [0.67, 0.67, 0.72, 1.3]}, "seebeck_mass_in_electron_masses": {"300 K": [0.54, 0.55, 0.57, 0.44], "600 K": [0.56, 0.56, 0.56, 0.49], "900 K": [0.56, 0.56, 0.56, 0.53]}, "highest_power_factor_over_relaxation_time_1e10_W_per_m_K2_s": {"300 K": 3.0, "600 K": 7.8, "900 K": 12}, "doping_at_that_power_factor_per_cm3": {"300 K": 4e+19, "600 K": 8e+19, "900 K": 1e+20}, "seebeck_coefficient_at_that_power_factor_microvolt_per_K": {"300 K": -128, "600 K": -147, "900 K": -157}, "gap_of_these_bands_eV": 5.09}, "ground_state": {"method": "r²SCAN", "program": "dft", "energy_above_hull_meV_per_atom": 54, "magnetic_order": "none"}, "notes_on_the_results": {"notes": ["The bands are r²SCAN's, corrected by a fit to HSE06's own levels at 36 k-points. Near the edges the fit misses a point that is left out of it by about 3 meV, on average.", "The bands have a gap of 5.09 eV, against a gap of 4.30 eV in r²SCAN with spin–orbit coupling.", "Within 0.3 eV of their bottom, the conduction bands have minima at Γ (one valley)."]}, "run_times": {"this_property": ["r²SCAN+SOC single point with band energies, 5 runs (36 atoms, 24 k-points): from 27 s (bands at 6 k-points) to 2.6 min (bands at 68 k-points) on 16 vCPUs (Intel Xeon), summing to 8.0 min.", "Gaussian-process model of a hybrid's correction to the bands, 3 runs: 1 to 3 s each on 4 vCPUs (Intel Xeon), summing to 6 s.", "HSE06+SOC single point with band energies, 4 runs (36 atoms, 12 k-points, light settings): from 3.0 min (bands at 9 k-points) to 4.1 min (bands at 6 k-points) on 32 vCPUs, summing to 15 min.", "BoltzTraP2, band interpolation and Boltzmann transport (36 atoms, 34 bands, 175 irreducible k-points): 7 s on 4 vCPUs (Intel Xeon).", "BoltzTraP2, band interpolation and search for valleys (36 atoms, 34 bands, 175 irreducible k-points): 3 s on 4 vCPUs (Intel Xeon).", "Together these used 10 vCPU-hours."]}}